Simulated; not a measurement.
{"material": "amorphous Ni₅₀W₂₄Ir₁₄B₁₂", "nominal_atomic_percent": {"B": 12.0, "Ir": 14.0, "Ni": 50.0, "W": 24.0}, "how_its_cells_were_made": "The learned potential PET-MAD-S 1.6 cooled 6 melts of about 100 atoms (starting temperature 4400 to 4500 K) at 120 K/ps, with its pressure corrected to DFT's, to 45% of their starting temperature, and then to 300 K in a few ps. VASP, in r²SCAN at one k-point, without spin, then relaxed each glass's atoms and volume at 0 K. So fast a quench leaves more disorder than a real glass has, and the composition may really crystallise or unmix.", "cell": "Number 5 of 6. One cell's values scatter about the glass's.", "atoms_in_the_cell": {"B": 12, "Ir": 14, "Ni": 50, "W": 24}, "structure": {"method": "A learned potential's quench, relaxed in r²SCAN by VASP.", "cubic_cell_side_angstrom": 10.586, "positions_angstrom": {"B": [[7.8, 1.71, 4.27], [5.42, 1.62, 2.11], [5.31, 8.82, 2.93], [7.5, 1.31, 9.72], [5.42, 2.61, 6.23], [0.94, 7.66, 6.94], [9.8, 2.8, 1.84], [2.64, 0.63, 5.73], [2.29, 4.03, 4.77], [8.19, 3.24, 7.5], [9.62, 10.0, 7.81], [6.86, 4.43, 0.77]], "Ir": [[8.74, 4.72, 1.61], [0.1, 9.83, 0.63], [5.65, 9.09, 5.1], [8.41, 10.27, 4.63], [6.31, 4.25, 7.3], [2.72, 5.77, 3.48], [3.29, 1.79, 1.4], [7.95, 3.38, 9.71], [10.23, 3.21, 7.86], [2.09, 3.9, 7.05], [6.62, 8.69, 0.98], [4.51, 4.68, 5.4], [10.51, 3.57, 10.47], [1.39, 7.62, 2.2]], "Ni": [[6.38, 10.54, 3.04], [8.28, 5.42, 8.15], [2.01, 1.78, 3.7], [2.41, 0.97, 7.79], [9.1, 7.2, 5.45], [0.12, 1.06, 9.18], [9.86, 6.48, 3.23], [6.26, 1.9, 8.27], [4.16, 2.96, 7.87], [0.49, 5.63, 1.17], [8.58, 10.13, 1.99], [1.39, 10.14, 4.63], [2.41, 4.13, 1.08], [0.9, 3.75, 2.86], [2.18, 0.31, 10.24], [8.81, 4.76, 5.97], [4.64, 5.25, 1.26], [9.09, 1.42, 0.46], [0.58, 2.95, 5.23], [3.25, 8.41, 3.86], [2.56, 7.35, 8.58], [6.27, 4.16, 2.68], [10.3, 9.15, 6.11], [2.52, 8.65, 0.2], [4.23, 7.14, 5.66], [4.25, 1.19, 9.48], [7.64, 2.18, 2.37], [2.24, 6.26, 6.38], [5.24, 8.25, 7.51], [4.11, 7.67, 1.78], [7.7, 5.72, 3.97], [2.64, 6.33, 0.27], [0.82, 1.66, 1.28], [0.54, 5.25, 4.8], [10.22, 9.01, 3.32], [6.73, 0.67, 0.77], [9.38, 5.88, 10.05], [3.63, 9.54, 8.82], [8.94, 2.24, 5.85], [3.55, 2.35, 5.45], [3.74, 4.54, 9.72], [8.5, 1.05, 7.94], [6.98, 3.61, 5.01], [6.09, 5.23, 9.66], [0.54, 7.5, 10.15], [1.07, 7.63, 4.77], [6.86, 1.05, 6.02], [5.66, 2.01, 4.11], [0.03, 5.77, 7.02], [6.84, 6.32, 1.37]], "W": [[4.68, 0.33, 6.85], [0.31, 0.9, 6.57], [6.11, 10.06, 9.08], [7.22, 7.44, 9.2], [7.63, 9.23, 6.92], [5.45, 2.87, 0.16], [4.72, 7.49, 9.98], [2.04, 10.17, 2.24], [5.38, 6.49, 3.55], [4.36, 5.82, 7.8], [9.2, 3.71, 3.84], [2.15, 2.69, 9.61], [7.64, 8.14, 3.43], [9.22, 7.64, 1.21], [1.03, 9.38, 8.58], [1.19, 5.33, 9.07], [6.77, 6.61, 6.16], [9.55, 7.65, 8.13], [2.74, 9.04, 6.41], [3.98, 0.23, 3.85], [3.94, 3.54, 3.05], [10.12, 1.18, 3.42], [8.57, 9.77, 9.85], [4.47, 10.11, 0.89]]}}, "density": {"method": "The volume that VASP's r²SCAN gave after the learned potential's quench.", "known_error": "Against 31 measured amorphous metals it was 3% high on average, and its root-mean-square error in a change was 9%.", "g_per_cm3": 14.2}, "resistivity": {"method": "Calculated by the Kubo–Greenwood formula, in r²SCAN without spin, by our plane-wave PAW DFT code, at 500 eV on a shifted 3×3×3 mesh. The formula's delta function is broadened to a half-width of 0.1 eV at 1/e of its height. The conductivity is averaged over the axes. The structure is VASP's relaxed one, with no thermal motion, so the temperature enters only by the Fermi function. Spin–orbit coupling, localisation beyond the cell, and a real sample's impurities, voids and surfaces are left out.", "known_error": "It narrowly missed our bar on 93 measured amorphous metals with under 40% of Mn, Fe and Co. It was about 10% low on average, and the root-mean-square error of the logarithm was 26% (32% among films), against 53% for one constant. By a split made afterwards, the 71 that are based on transition metals give 21% against 28%, with 83% of clearly different pairs in the right order, where our bar is 85%. All ten that measure over 300 µΩ cm came out at 0.4 to 0.7 of that. Only one of the 93 held nitrogen, and none was a boride or phosphide of an early transition metal.", "at_300_k_microohm_cm": 134.0, "at_other_broadenings_microohm_cm": {"0.05 eV": 134.0, "0.2 eV": 136.0, "0.4 eV": 133.0}, "notes_on_the_results": {"cautions": ["Among the checked alloys that were calculated at 100 to 200 µΩ cm, one constant did as well as this method (22%), so a small difference from another such alloy may not be real."]}}, "density_of_states": {"method": "Our sums over the same levels, in r²SCAN without spin, by our plane-wave PAW DFT code, each broadened by exp(−x²/s²) with s = 0.15 eV, and counting both spins.", "known_error": "It wasn't checked against measurements. A measured Sommerfeld coefficient is larger than the bare one, by the electrons' coupling to vibrations and spins.", "at_the_fermi_level_per_ev_and_atom": 0.77}, "run_times": ["r²SCAN ground state and Kubo–Greenwood sums in our DFT code (100 atoms): 212 s on 16 vCPUs (AMD EPYC)."]}